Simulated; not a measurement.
{"formula": "Cd", "space_group": "P6_3/mmc", "property": "sound speeds, the Debye temperature, and rough estimates of the thermal conductivity", "method": {"name": "Christoffel's equation for sound, starting from the crystal as relaxed in revPBE", "program": "dft", "run_in": "revPBE", "by_quantity": ["Debye temperature, longitudinal speed of sound, transverse speed of sound: revPBE, from the elastic constants"], "in_general": "The elastic constants, from strained cells in the ground state's own method, give the speeds and the Debye temperature. Cahill's model gives the conductivity of a glass, and Slack's formula a rough one for the crystal, with no scattering calculated and the anharmonicity guessed from Poisson's ratio. In our test on 51 measured crystals, with r²SCAN's elastic constants, Slack's was typically off by a factor of 2.6, either way. The ground state's own program gives the stresses. Our own scripts fit the elastic constants to them, and apply the published formulas."}, "values": {"longitudinal_sound_speed_of_a_polycrystal_in_km/s": 2.47, "shear_sound_speed_of_a_polycrystal_in_km/s": 1.14, "Debye_mean_of_the_sound_speeds_in_km/s": 1.27, "highest_sound_speed_in_any_direction_in_km/s": 2.82, "lowest_sound_speed_in_any_direction_in_km/s": 1.04, "acoustic_impedance_of_a_polycrystal_in_MRayl": 19.3, "Debye_temperature_from_the_elastic_constants_in_K": 131, "least_lattice_thermal_conductivity_at_300_K_by_Cahill's_model_in_W/(m_K)": 0.31, "lattice_thermal_conductivity_at_300_K_by_Slack's_formula_in_W/(m_K)": null}, "structure": {"cell": {"a": 3.07, "c": 5.846}, "sites": [["Cd", "2c", "1/3", "2/3", 0.25]], "relaxed_in": "revPBE", "starting_structure": "a measured one from the Crystallography Open Database"}, "notes_on_the_results": {"notes": ["Sound, from the elastic constants by the DFT code's revPBE: in a polycrystal 2.47 km/s lengthwise and 1.14 in shear, from a bulk modulus of 34.1 GPa, a shear modulus of 10.1 GPa and a density of 7.82 g/cm³. Its acoustic impedance is 19.3 MRayl.", "The three waves' speeds in km/s are 2.82, 1.24 and 1.04 along a; 2.06, 1.04 and 1.04 along c. Over all directions they range from 1.04 to 2.82.", "Debye temperature: 131 K, from a mean speed of 1.27 km/s, which is over the single crystal's directions and weights the slowest waves most.", "Cahill's model gives 0.31 W/(m K) at 300 K for the conductivity that its lattice would have as a glass, which is roughly the least that it could have.", "In revPBE it is a metal, whose electrons carry and scatter heat, so Slack's estimate is left out."]}, "run_times": {"this_calculation": ["revPBE relaxation in a fixed cell for the elastic constants, 2 runs (2 atoms, 10,206 k-points, 1 step): 4 s each on 4 vCPUs (AMD EPYC).", "revPBE relaxation in a fixed cell for the elastic constants, 2 runs (2 atoms, 10,206 k-points): 17 s (4 steps) and 26 s (5 steps) on 16 vCPUs (AMD EPYC).", "Together these used 12 vCPU-minutes."]}}